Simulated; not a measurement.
{"material": "amorphous SiO₂/largely crystalline HfO₂ with an oxide layer of 75% Po and 25% Lu", "family": "dipole layers between amorphous silica and largely crystalline hafnia", "design": {"dopant": "Lu", "codopant": "Po", "share": 75}, "added_cations_1e14_per_cm2": {"Lu": 1.81, "Po": 5.44}, "method": "Learned potentials made this structure. NEP89 quenched the two films, and PET-MAD relaxed them, and then, with every mass set to 25 u, melted the middle of the stack at 5000 K, held it at 3200 K for 4.5 ps, cooled it to 1400 K in 9 ps and then to 100 K, and relaxed it. r²SCAN at 500 eV (PAW, Γ point, dipole correction) then relaxed it for up to 12 steps, towards 0.12 eV/Å. Atoms tagged 0 stayed where the potentials put them, and those tagged 2 moved as one body. The undoped stacks' and crystalline oxides' values were calculated beforehand in the DFT code, with the same PAW files. A threshold shift is the vacuum step of a blank, which is the same stack with a layer of HfO₂, less this stack's.", "check_against_measurements": "This method missed its check: for six elements, differences between mean shifts were 0.32 V off, where 0.25 was allowed and predicting no change gives 0.44. That supports a large change's direction, and not its size. The other quantities are unchecked. No measured shift was compared for Lu. No measured shift was compared for Po.", "limits": "There is no silicon channel, gate metal or fixed charge, and the layer was put at the interface by hand. The potentials have no explicit long-range electrostatics. PET-MAD's energies favour large dipoles more than r²SCAN's do, so it probably exaggerates differences between layers. The slab's free faces can set its gap. The melt's height is fixed by an assumed volume for each oxide, which the added thickness mostly repeats.", "note": "This is one small glass. Its step scatters from glass to glass by 0.6 to 1.2 V, depending on the layer, so only the mean of many is a prediction. A state's shares are as the DFT code divides it among the atoms, and another division would give other shares.", "zero_of_the_shifts": "The blank only adds HfO₂ to HfO₂, which should shift nothing, yet its vacuum step lies 0.26 ± 0.05 V from that of the stack with no layer, for an unknown cause. So the zero of these shifts is unsure by about that much, and those from the blank were mostly more negative than the measured ones.", "threshold_shift_of_all_cells_V": {"mean": -0.796, "standard_error": 0.071, "cells": 125, "mean_from_the_stack_with_no_layer": -0.527}, "r2SCAN": {"vacuum_step_hafnia_less_silica_eV": 0.182, "slab_gap_eV": 3.004, "highest_filled_state_shares": {"Si": 0.0, "O": 0.95, "Hf": 0.05, "Po": 0.0, "Lu": 0.0}, "lowest_empty_state_shares": {"Si": 0.03, "O": 0.49, "Hf": 0.01, "Po": 0.47, "Lu": 0.0}, "threshold_shift_V": -1.961, "largest_force_left_eV_per_angstrom": 0.846, "dopants": {"Lu": {"effective_coordination_number": 6.16, "oxygen_bond_angstrom": 2.241, "share_of_its_oxygens_on_Si": 0.17, "share_of_its_oxygens_on_Hf": 0.83}, "Po": {"effective_coordination_number": 3.73, "oxygen_bond_angstrom": 2.084, "share_of_its_oxygens_on_Si": 0.5, "share_of_its_oxygens_on_Hf": 0.35}}, "Si_O_Si_bridges": 40, "oxygens_on_one_Si": 16, "O_O_bonds": 0}, "structure_from_the_learned_potentials": {"cell_angstrom": [10.5, 10.5, 30.0], "elements": "Si O O Si O O O O O O O O O O Si O O O O Si O Si O Si O O O Si O O Si O Si Si O O O O O Si O O Si Si Si Si Si O O O O O O Si Si O O O Si Si Si Si O O O O O O Si Si O O O O O Hf O O Hf Hf O O O Hf Hf O Hf O Hf O O Hf O O O O O O O O O O Hf Hf O Hf O Hf Hf Hf O O Hf O O O O O O O O Hf O O O O O O Hf O O Hf O Hf Hf O Hf O Hf Hf Hf O O O Po O O Lu Po O Po O O Po O O Po O O O O O O Po Lu O O", "tags": "01100000110010110111111101010010011001101110101111100110110000110000011012222112121222122211122222122121112111112111221112112121122211112221212211111111111111111111111", "positions_angstrom": [[5.218, 5.362, 8.263], [1.481, 6.648, 12.277], [8.344, 4.821, 10.234], [4.324, 3.213, 6.374], [1.137, 1.319, 6.19], [6.629, 0.207, 6.392], [0.399, 10.289, 8.344], [4.559, 6.758, 7.704], [0.451, 4.196, 9.83], [6.956, 8.699, 17.027], [2.836, 3.386, 5.732], [2.194, 7.564, 6.92], [0.816, 8.645, 10.47], [7.838, 1.337, 8.509], [1.042, 2.743, 9.538], [10.249, 6.523, 10.074], [4.456, 1.588, 6.502], [9.04, 9.749, 9.766], [1.496, 3.916, 15.626], [5.046, 0.852, 13.73], [5.234, 5.44, 9.871], [4.392, 9.871, 9.694], [3.618, 0.464, 10.587], [4.922, 4.596, 11.246], [0.028, 6.51, 5.771], [4.832, 9.772, 13.371], [10.154, 7.907, 7.925], [0.326, 7.328, 11.347], [5.563, 3.87, 5.498], [4.366, 4.037, 7.796], [5.493, 4.666, 17.032], [4.326, 9.26, 6.551], [7.028, 4.199, 6.2], [9.702, 5.133, 9.435], [9.573, 7.608, 12.305], [3.38, 8.829, 8.916], [7.637, 2.713, 6.408], [5.442, 9.166, 10.728], [3.652, 5.218, 12.045], [1.472, 2.885, 6.468], [2.777, 0.668, 18.449], [3.683, 7.883, 12.059], [5.111, 8.629, 12.236], [0.607, 7.782, 6.601], [1.412, 2.319, 15.642], [0.201, 0.11, 6.722], [8.01, 1.468, 12.726], [4.598, 3.052, 10.868], [8.961, 0.283, 13.414], [0.86, 1.975, 14.105], [10.218, 9.092, 17.113], [1.792, 2.91, 8.06], [9.182, 0.542, 6.411], [3.056, 6.562, 12.74], [8.848, 0.904, 9.725], [9.522, 5.233, 7.821], [8.201, 1.365, 11.131], [2.052, 2.398, 10.792], [10.381, 8.952, 9.157], [7.81, 1.194, 6.908], [5.103, 0.162, 6.944], [3.623, 8.076, 7.49], [10.247, 1.759, 9.641], [8.504, 2.836, 13.428], [5.194, 0.178, 8.552], [0.514, 9.245, 5.887], [6.644, 5.122, 7.495], [0.252, 3.848, 5.995], [9.777, 5.136, 6.234], [3.53, 1.911, 11.301], [0.431, 1.765, 16.822], [8.309, 4.967, 5.512], [7.086, 1.895, 20.625], [5.361, 8.429, 22.678], [5.362, 5.71, 22.493], [1.864, 6.965, 24.075], [1.863, 5.711, 22.493], [8.76, 4.582, 18.822], [8.84, 5.869, 20.34], [5.359, 1.709, 24.067], [0.87, 9.643, 14.713], [3.609, 0.416, 24.431], [9.063, 4.792, 15.597], [7.11, 9.547, 22.964], [0.111, 4.302, 22.981], [1.858, 3.184, 22.685], [2.334, 5.309, 16.778], [7.107, 2.857, 24.501], [8.858, 1.71, 24.069], [8.86, 3.188, 22.688], [7.019, 9.841, 20.847], [8.884, 0.811, 20.312], [0.084, 9.806, 20.791], [7.11, 8.111, 24.497], [1.854, 0.461, 22.48], [8.865, 5.716, 22.499], [8.857, 0.462, 22.48], [1.863, 8.432, 22.677], [0.092, 4.47, 20.845], [0.108, 2.856, 24.502], [5.359, 0.459, 22.479], [7.05, 4.527, 20.801], [3.61, 4.299, 22.973], [4.43, 0.979, 17.187], [3.293, 6.6, 14.362], [5.254, 5.985, 20.349], [3.612, 8.113, 24.496], [2.092, 0.8, 20.39], [5.345, 0.871, 20.381], [7.113, 3.306, 19.081], [8.625, 2.031, 18.671], [3.633, 1.868, 20.768], [5.361, 6.963, 24.076], [5.322, 10.103, 18.751], [3.304, 7.005, 20.076], [3.653, 4.655, 20.891], [7.107, 0.415, 24.436], [3.614, 5.668, 24.448], [1.653, 4.712, 18.524], [8.708, 9.901, 18.941], [0.316, 1.746, 20.043], [3.612, 9.548, 22.96], [5.379, 7.528, 18.92], [1.72, 8.79, 18.533], [7.112, 5.668, 24.454], [7.059, 7.039, 20.69], [8.862, 8.434, 22.686], [8.714, 7.776, 15.075], [10.348, 8.555, 19.196], [5.361, 3.184, 22.682], [0.119, 5.669, 24.457], [1.857, 1.709, 24.068], [8.72, 7.357, 18.892], [3.71, 8.684, 18.922], [7.077, 8.546, 19.253], [0.263, 6.934, 20.314], [0.112, 9.55, 22.962], [0.106, 0.415, 24.437], [8.864, 6.966, 24.082], [1.862, 5.575, 20.403], [7.11, 4.302, 22.979], [3.57, 6.948, 17.078], [3.608, 2.857, 24.497], [0.116, 8.112, 24.495], [4.787, 7.692, 15.664], [3.578, 9.729, 20.735], [5.916, 5.903, 15.997], [1.599, 10.154, 16.802], [8.538, 9.51, 16.09], [8.307, 5.649, 13.363], [7.4, 4.182, 14.605], [6.74, 3.625, 16.78], [6.255, 4.794, 12.138], [0.519, 0.247, 13.146], [3.817, 1.638, 12.908], [5.428, 2.091, 18.575], [10.13, 6.364, 14.68], [3.797, 9.465, 16.759], [0.773, 6.537, 16.33], [6.444, 1.269, 13.013], [5.663, 4.922, 18.636], [6.226, 7.646, 12.828], [5.264, 1.047, 15.305], [7.619, 6.39, 11.615], [10.399, 3.208, 18.549], [2.758, 1.44, 15.917], [4.027, 4.142, 16.68]]}, "structure_after_r2SCAN": {"cell_angstrom": [10.5, 10.5, 30.0], "elements": "Si O O Si O O O O O O O O O O Si O O O O Si O Si O Si O O O Si O O Si O Si Si O O O O O Si O O Si Si Si Si Si O O O O O O Si Si O O O Si Si Si Si O O O O O O Si Si O O O O O Hf O O Hf Hf O O O Hf Hf O Hf O Hf O O Hf O O O O O O O O O O Hf Hf O Hf O Hf Hf Hf O O Hf O O O O O O O O Hf O O O O O O Hf O O Hf O Hf Hf O Hf O Hf Hf Hf O O O Po O O Lu Po O Po O O Po O O Po O O O O O O Po Lu O O", "tags": "01100000110010110111111101010010011001101110101111100110110000110000011012222112121222122211122222122121112111112111221112112121122211112221212211111111111111111111111", "positions_angstrom": [[5.218, 5.362, 8.263], [1.279, 6.355, 12.04], [8.172, 4.619, 10.066], [4.324, 3.213, 6.374], [1.137, 1.319, 6.19], [6.629, 0.207, 6.392], [0.399, 10.289, 8.344], [4.559, 6.758, 7.704], [0.391, 4.259, 9.809], [6.274, 8.317, 16.732], [2.836, 3.386, 5.732], [2.194, 7.564, 6.92], [0.86, 8.458, 10.331], [7.838, 1.337, 8.509], [0.985, 2.792, 9.515], [9.817, 6.498, 10.219], [4.456, 1.588, 6.502], [9.088, 9.777, 9.826], [1.096, 3.586, 15.144], [4.805, 0.611, 13.574], [5.182, 5.395, 9.866], [4.368, 9.868, 9.673], [3.484, 0.403, 10.508], [4.797, 4.422, 11.145], [0.028, 6.51, 5.771], [4.551, 9.528, 13.222], [10.154, 7.907, 7.925], [0.209, 7.299, 11.309], [5.563, 3.87, 5.498], [4.366, 4.037, 7.796], [5.075, 4.324, 16.661], [4.326, 9.26, 6.551], [7.028, 4.199, 6.2], [9.563, 5.08, 9.428], [9.724, 8.001, 12.337], [3.38, 8.829, 8.916], [7.637, 2.713, 6.408], [5.355, 9.076, 10.685], [3.499, 4.983, 11.9], [1.472, 2.885, 6.468], [2.243, 0.441, 18.09], [3.5, 7.624, 11.853], [4.908, 8.399, 12.106], [0.607, 7.782, 6.601], [0.988, 1.976, 15.224], [0.201, 0.11, 6.722], [7.753, 1.275, 12.758], [4.52, 2.889, 10.747], [8.544, -0.024, 13.403], [0.455, 1.441, 13.752], [9.705, 8.806, 16.734], [1.792, 2.91, 8.06], [9.182, 0.542, 6.411], [2.83, 6.318, 12.547], [8.823, 0.937, 9.755], [9.522, 5.233, 7.821], [8.222, 1.362, 11.194], [1.956, 2.401, 10.754], [10.381, 8.952, 9.157], [7.81, 1.194, 6.908], [5.103, 0.162, 6.944], [3.623, 8.076, 7.49], [10.182, 1.824, 9.566], [8.127, 2.559, 13.665], [5.194, 0.178, 8.552], [0.514, 9.245, 5.887], [6.644, 5.122, 7.495], [0.252, 3.848, 5.995], [9.777, 5.136, 6.234], [3.389, 1.829, 11.252], [-0.008, 1.463, 16.431], [8.309, 4.967, 5.512], [6.588, 1.424, 20.274], [4.802, 7.914, 22.296], [4.803, 5.195, 22.111], [1.305, 6.449, 23.693], [1.304, 5.196, 22.111], [8.251, 4.108, 18.45], [8.326, 5.398, 19.961], [4.8, 1.194, 23.685], [0.596, 9.128, 14.451], [3.05, -0.099, 24.049], [8.794, 4.905, 15.478], [6.551, 9.032, 22.582], [-0.448, 3.786, 22.599], [1.299, 2.669, 22.303], [1.882, 4.878, 16.432], [6.548, 2.341, 24.119], [8.298, 1.194, 23.687], [8.301, 2.672, 22.306], [6.526, 9.368, 20.461], [8.329, 0.307, 19.95], [-0.652, 9.237, 20.376], [6.551, 7.596, 24.115], [1.295, -0.055, 22.098], [8.306, 5.2, 22.117], [8.298, -0.053, 22.098], [1.304, 7.916, 22.295], [-0.447, 3.968, 20.432], [-0.451, 2.34, 24.12], [4.8, -0.057, 22.097], [6.505, 4.037, 20.429], [3.051, 3.784, 22.592], [3.91, 0.606, 16.901], [2.93, 6.343, 14.153], [4.717, 5.472, 20.01], [3.053, 7.597, 24.114], [1.584, 0.32, 20.021], [4.812, 0.435, 20.062], [6.622, 2.839, 18.745], [8.119, 1.537, 18.281], [3.096, 1.403, 20.441], [4.802, 6.448, 23.694], [4.739, 9.678, 18.447], [2.719, 6.52, 19.695], [3.13, 4.159, 20.495], [6.548, -0.101, 24.054], [3.055, 5.152, 24.066], [1.199, 4.183, 18.133], [8.054, 9.444, 18.413], [-0.245, 1.207, 19.736], [3.052, 9.032, 22.578], [4.826, 7.051, 18.652], [1.198, 8.588, 18.291], [6.552, 5.152, 24.072], [6.546, 6.533, 20.348], [8.302, 7.918, 22.304], [8.146, 7.739, 14.936], [9.832, 8.059, 18.763], [4.802, 2.668, 22.3], [-0.44, 5.153, 24.075], [1.298, 1.194, 23.686], [8.166, 6.894, 18.501], [3.161, 8.209, 18.599], [6.508, 8.024, 18.936], [-0.241, 6.426, 19.825], [-0.447, 9.034, 22.58], [-0.453, -0.101, 24.055], [8.304, 6.451, 23.7], [1.342, 5.061, 20.022], [6.551, 3.786, 22.597], [3.126, 6.56, 16.825], [3.049, 2.342, 24.115], [-0.444, 7.597, 24.113], [4.35, 7.425, 15.517], [3.024, 9.267, 20.38], [5.511, 5.64, 15.756], [1.086, 9.878, 16.494], [7.893, 9.392, 16.119], [8.411, 5.514, 12.981], [7.201, 4.22, 14.492], [6.348, 3.312, 16.322], [6.149, 4.598, 12.017], [0.024, -0.348, 12.909], [3.628, 1.512, 12.833], [4.94, 1.698, 18.242], [9.779, 6.6, 14.665], [3.259, 9.089, 16.451], [0.448, 6.341, 16.311], [6.168, 1.021, 12.778], [5.212, 4.468, 18.268], [6.003, 7.361, 12.634], [5.011, 0.711, 15.153], [7.404, 6.144, 11.434], [9.926, 2.742, 18.278], [2.345, 1.117, 15.562], [3.63, 3.811, 16.241]]}, "run_times": ["melt and quench of 2 cells with the learned potential PET-MAD, 64 runs (167 atoms): 2,198 to 5,566 s each on 4 vCPUs (AMD EPYC, Intel Xeon).", "r²SCAN relaxation, 126 runs (167 atoms): 464 to 2,508 s each on 16 vCPUs (AMD EPYC, Intel Xeon).", "HSE06 single point, 4 runs (167 atoms): 649 to 1,400 s each on 16 vCPUs (AMD EPYC, Intel Xeon)."]}